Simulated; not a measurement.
{"formula": "Na3Mn2PuO6", "space_group": "C2/m", "property": "effective masses", "method": {"name": "r²SCAN+U without spin–orbit coupling or phonons, as the bare bands' conductivity masses, averaged over each edge's carriers at 300 K", "program": "The DFT code and BoltzTraP2 26.3.1"}, "notes": ["A carrier's mass is the harmonic mean over directions.", "The distance to the next band is the least at one k-point, among the states within 0.1 eV of the edge.", "The masses are averaged over magnetic domains.", "The moments are held in their order, which a real crystal may have lost at 300 K. Another order, even of nearly the same energy, can halve or double a heavy mass.", "Values are capped at 50 mₑ. A heavier mass is only rough, and the interpolation's noise can make it far too light.", "These masses can depend strongly on the U, and with the same U two codes differed by a quarter in one of our tests. Real carriers in such a crystal may hop as small polarons, which are left out.", "In reality an actinide's 5f bands are much changed by spin–orbit coupling and by correlation, which are left out, so the figures for any edge that is made of them are only a rough guide.", "The remaining notes are on the crystal's structure and ground state.", "A partly filled 5f shell has several states in r²SCAN, and a calculation can end in one that is up to 0.1 eV per atom above the lowest, with another gap and another ranking of the magnetic orders.", "r²SCAN puts the filled 5f levels of plutonium too high and the empty ones too low, so the real gap may be much wider than r²SCAN's, as it was by 1.5 to 2 eV in our tests of three dioxides.", "r²SCAN+U can choose the wrong magnetic order, or give one to a crystal that really has none."], "caution": "Some of these results are doubtful; see the notes after them.", "values": {"electron_mass_mₑ": 46, "electron_masses_by_direction_mₑ": {"along b": 23, "along a": 48, "normal to the ab plane": "over 50"}, "electron_density_of_states_mass_mₑ": 19, "effective_density_of_conduction_states_at_300_K_per_cm3": 2.1e+21, "distance_to_the_next_conduction_band_of_its_spin_eV": 0.51, "hole_mass_mₑ": 8.7, "hole_masses_by_direction_mₑ": {"at 2° from a": 5.7, "along b": 6.8, "at 2° from the normal to the ab plane": 46}, "hole_density_of_states_mass_mₑ": 17, "effective_density_of_valence_states_at_300_K_per_cm3": 1.7e+21, "distance_to_the_next_valence_band_of_its_spin_eV": 0.0}, "structure": {"cell": {"a": 5.585, "b": 9.678, "c": 5.757, "beta": 108.6}, "sites": [["Na", "2a", 0, 0, 0], ["Na", "4g", 0, 0.3248, 0], ["Mn", "4h", 0, 0.1662, 0.5], ["Pu", "2d", 0, 0.5, 0.5], ["O", "4i", 0.249, 0, 0.7155], ["O", "8j", 0.234, 0.338, 0.7156]], "relaxed_in": "r²SCAN+U (U = 1.7 eV on Mn)", "starting_structure": "a calculated one from the Alexandria database"}, "ground_state": {"method": "r²SCAN+U", "program": "dft", "energy_above_hull_meV_per_atom": 29, "magnetic_order": "antiferromagnetic"}, "notes_on_the_results": {"notes": ["Electrons: 22.9 mₑ along b, 48.2 along a and 2600 normal to the ab plane, with a harmonic mean of 46.2. Their density-of-states mass, with all bands and valleys, is 19.4 mₑ. At the edge's own wavevector, the next band of its spin lies 0.58 eV higher. Among the states within 0.1 eV of the edge, that vertical distance falls to about 0.51 eV.", "The gap of these bands, 0.79 eV, is well under HSE06's, 1.92, so their edges may be other states than the real ones, or have other shapes.", "The magnetic cell is twice as large as the crystal's primitive cell. That folds the bands, so the next band can be the same one, brought from another wavevector.", "A check of the slopes at some points suggests that the interpolation makes the holes about 8% too heavy.", "The remaining notes are on the crystal's structure and ground state.", "The ground state's moments on plutonium are the spins alone, without the orbital moments that spin–orbit coupling brings. The real moments on plutonium, and their order, may be quite different, or they may vanish."], "on_the_method": {"known_error": "We have no test on magnets or on bands as narrow as its electrons' and holes', whose masses depend strongly on the functional and the U, and whose real carriers often hop as small polarons."}}, "run_times": {"this_property": ["r²SCAN+U single point with band energies, 6 runs (24 atoms, 144 k-points, spin-polarised): from 7.5 min (bands at 320 k-points) to 11 min (bands at 267 k-points) on 32 vCPUs (Intel Xeon), summing to 54 min.", "BoltzTraP2, band interpolation and Boltzmann transport (24 atoms, 10 bands, 631 irreducible k-points): 9 s on 4 vCPUs (AMD EPYC).", "Together these used 29 vCPU-hours."]}}